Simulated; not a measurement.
{"series": "Capture at the levels of v_Sn in rutile SnO₂", "what_changes": "the charge", "about": "These values are gathered from the members' own records, and the series may have further members that aren't given here. A pair of members is compared in the methods that have both. The methods disagree on it if two put it in opposite orders, each by more than any stated margin, and it's otherwise too close to tell if one is within that margin. Signs are counted likewise. A percentage is null where the mean size is within the margin. Agreement between methods doesn't show that they're right.", "quantities": [{"quantity": "the level above the valence band, in eV", "methods_and_checks": ["DFT, in supercells of 120 to 224 sites, with the screened hybrid HSE06, r²SCAN with 1/ε∞ of exact exchange (DD-r²SCAN), the middle-range hybrid HISS and plain r²SCAN. Each has its own band edges and its own curves, along the line between the two charges' minima. A small v is a vacancy. HSE06's levels passed their lab check, missing 55 measured ones, mostly in Si, Ge and GaN, by 0.13 eV on average (10% of the gap), while HISS's and r²SCAN's failed it. HSE06's differences within a host missed by 0.14 eV, nearly their own mean size, its only three in oxides were about 0.4 eV too shallow, and no gate oxide or silicon nitride was checked."], "members": [{"member": "(-2/-3)", "note": "-2 is never the stable charge. Its own record has further notes.", "HSE06": 2.2, "DD-r²SCAN": 2.91, "HISS": 2.91, "r²SCAN": 1.34}, {"member": "(-3/-4)", "note": "Its own record has further notes.", "HSE06": 2.44, "DD-r²SCAN": 3.15, "HISS": 3.15, "r²SCAN": 1.59}], "agreement": {"margin": 0.03, "all methods": {"on_each_member's_sign": {"disagree": 0}, "on_each_pair's_order": {"agree": 1, "disagree": 0}}, "DD-r²SCAN against HSE06": {"on_each_member's_sign": {"disagree": 0}, "on_each_pair's_order": {"agree": 1, "disagree": 0}, "mean_difference": 0.71, "mean_absolute_difference_as_percent_of_the_mean_size": 30.6, "mean_absolute_difference_in_changes_between_members_as_percent_of_their_mean_size": 0.0}, "HISS against HSE06": {"on_each_member's_sign": {"disagree": 0}, "on_each_pair's_order": {"agree": 1, "disagree": 0}, "mean_difference": 0.71, "mean_absolute_difference_as_percent_of_the_mean_size": 30.6, "mean_absolute_difference_in_changes_between_members_as_percent_of_their_mean_size": 0.0}, "r²SCAN against HSE06": {"on_each_member's_sign": {"disagree": 0}, "on_each_pair's_order": {"agree": 1, "disagree": 0}, "mean_difference": -0.855, "mean_absolute_difference_as_percent_of_the_mean_size": 36.9, "mean_absolute_difference_in_changes_between_members_as_percent_of_their_mean_size": 4.2}}}, {"quantity": "the mean of the two charges' relaxation energies, in eV", "methods_and_checks": ["DFT, in supercells of 120 to 224 sites, with the screened hybrid HSE06, r²SCAN with 1/ε∞ of exact exchange (DD-r²SCAN), the middle-range hybrid HISS and plain r²SCAN. Each has its own band edges and its own curves, along the line between the two charges' minima. A small v is a vacancy. These missed their lab check: 20 in HSE06, mostly in GaN, were too large by 0.17 eV on average (53% of their mean), as an offset and not a factor, though changes within a host were good to 28%."], "members": [{"member": "(-2/-3)", "note": "-2 is never the stable charge. Its own record has further notes.", "HSE06": 1.16, "DD-r²SCAN": 1.35, "HISS": 1.44, "r²SCAN": 0.63}, {"member": "(-3/-4)", "note": "Its own record has further notes.", "HSE06": 1.14, "DD-r²SCAN": 1.34, "HISS": 1.44, "r²SCAN": 0.73}], "agreement": {"margin": 0.03, "all methods": {"on_each_member's_sign": {"disagree": 0}, "on_each_pair's_order": {"agree": 0, "disagree": 0, "too_close_to_tell": 1}}, "DD-r²SCAN against HSE06": {"on_each_member's_sign": {"disagree": 0}, "on_each_pair's_order": {"agree": 0, "disagree": 0, "too_close_to_tell": 1}, "mean_difference": 0.195, "mean_absolute_difference_as_percent_of_the_mean_size": 17.0, "mean_absolute_difference_in_changes_between_members_as_percent_of_their_mean_size": null}, "HISS against HSE06": {"on_each_member's_sign": {"disagree": 0}, "on_each_pair's_order": {"agree": 0, "disagree": 0, "too_close_to_tell": 1}, "mean_difference": 0.29, "mean_absolute_difference_as_percent_of_the_mean_size": 25.2, "mean_absolute_difference_in_changes_between_members_as_percent_of_their_mean_size": null}, "r²SCAN against HSE06": {"on_each_member's_sign": {"disagree": 0}, "on_each_pair's_order": {"agree": 0, "disagree": 0, "too_close_to_tell": 1}, "mean_difference": -0.47, "mean_absolute_difference_as_percent_of_the_mean_size": 40.9, "mean_absolute_difference_in_changes_between_members_as_percent_of_their_mean_size": null}}}, {"quantity": "the classical barrier to capturing an electron, in eV, where the level is in the gap and the curves give one under 2.5", "methods_and_checks": ["DFT, in supercells of 120 to 224 sites, with the screened hybrid HSE06, r²SCAN with 1/ε∞ of exact exchange (DD-r²SCAN), the middle-range hybrid HISS and plain r²SCAN. Each has its own band edges and its own curves, along the line between the two charges' minima. A small v is a vacancy. These missed their lab check: half of 16 in HSE06 were 0.12 to 2.3 eV where the measured activation energy is under 0.09, so a high one doesn't show that the real capture is slow."], "members": [{"member": "(-2/-3)", "note": "-2 is never the stable charge. Its own record has further notes.", "HSE06": 0.08, "DD-r²SCAN": 0.02, "HISS": 0.02, "r²SCAN": 0.04}, {"member": "(-3/-4)", "note": "Its own record has further notes.", "DD-r²SCAN": 0.06, "HISS": 0.06, "r²SCAN": 0.05}]}, {"quantity": "the classical barrier to capturing a hole, in eV, where the level is in the gap and the curves give one under 2.5", "methods_and_checks": ["DFT, in supercells of 120 to 224 sites, with the screened hybrid HSE06, r²SCAN with 1/ε∞ of exact exchange (DD-r²SCAN), the middle-range hybrid HISS and plain r²SCAN. Each has its own band edges and its own curves, along the line between the two charges' minima. A small v is a vacancy. These missed their lab check: half of 16 in HSE06 were 0.12 to 2.3 eV where the measured activation energy is under 0.09, so a high one doesn't show that the real capture is slow."], "members": [{"member": "(-2/-3)", "note": "-2 is never the stable charge. Its own record has further notes. HSE06's is 0.2 to 0.3, by where the extension begins. DD-r²SCAN's and HISS's rest on an extended curve. In r²SCAN the carrier moves to other atoms on the way to the valence band, and the curves follow it."}, {"member": "(-3/-4)", "note": "Its own record has further notes. HSE06's is 0.3 to 0.5, by where the extension begins. DD-r²SCAN's and HISS's rest on an extended curve."}]}]}